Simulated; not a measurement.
{"formula": "Sr2InWO6", "space_group": "P2_1/c", "property": "electric field gradients and quadrupole couplings", "method": {"name": "r²SCAN+U (U = 3 eV on W)", "program": "dft", "known_error": "In our tests on 74 crystals, none a known magnet or with a U, 83 quadrupole couplings lay typically 10% from the measured ones, but small ones can be far off, and in four salts with nearly degenerate d orbitals Fe's Mössbauer splittings were mostly 1.6 to 3 times too large."}, "notes": ["The gradients are for atoms at rest. Vzz is the tensor's principal value of largest size. A coupling is the size of eQVzz/h, for the isotope's tabulated quadrupole moment Q (Stone, IAEA, INDC(NDS)-0833, 2021). A site's number counts its element's sites in the structure's order.", "Spin–orbit coupling is left out, which can move the gradients at and beside In and W. In our tests it moved some heavy elements' by next to nothing, and Bi's in Bi₂Se₃ by over half.", "We haven't compared a gradient at W with measurement, so the known error doesn't cover it.", "The gradients are those of the magnetic state, whose order, uneven filling of the orbitals or slight distortion can give a site a gradient or an asymmetry that the structure's symmetry forbids. Where it makes a site's atoms differ, the largest is given. An NQR line leaves out the hyperfine field of that order, which would split it.", "The remaining notes are on the crystal's structure and ground state.", "The gap in r²SCAN+U may be too narrow, but a U on Mo or W can also open a gap in a crystal that is really a metal.", "The magnetic orders were compared without spin–orbit coupling, which is strong on W, and can change which is lowest.", "r²SCAN+U can choose the wrong magnetic order, or give one to a crystal that really has none.", "A U can give moments to a compound with one d electron that really has none, as it does the metal SrVO₃, and VO₂, whose ions really pair."], "caution": "The crystal's structure or ground state is in some doubt; see the notes after the results.", "structure": {"cell": {"a": 5.706, "b": 5.747, "c": 9.895, "beta": 124.67}, "sites": [["Sr", "4e", 0.2558, 0.0315, 0.7513], ["In", "2a", 0, 0, 0], ["W", "2d", 0.5, 0, 0.5], ["O", "4e", 0.1877, 0.0202, 0.2584], ["O", "4e", 0.2662, 0.6993, 0.0323], ["O", "4e", 0.3346, 0.2215, 0.0412]], "relaxed_in": "r²SCAN+U (U = 3 eV on W)", "starting_structure": "a calculated one from the Alexandria database"}, "values": {"sites": {"Sr": {"Vzz_1e21_V_per_m2": -5.04, "asymmetry": 0.33, "isotope": "87Sr", "quadrupole_coupling_size_MHz": 37.1, "highest_NQR_line_MHz": 6.13}, "In": {"Vzz_1e21_V_per_m2": 7.09, "asymmetry": 0.23, "Vzz_axis": "towards a neighbouring O", "isotope": "115In", "quadrupole_coupling_size_MHz": 132, "highest_NQR_line_MHz": 22.0}, "W": {"Vzz_1e21_V_per_m2": 9.24, "asymmetry": 0.13}, "O1": {"Vzz_1e21_V_per_m2": 6.19, "asymmetry": 0.33, "isotope": "17O", "quadrupole_coupling_size_MHz": 3.83, "highest_NQR_line_MHz": 1.13}, "O2": {"Vzz_1e21_V_per_m2": 3.05, "asymmetry": 0.33, "isotope": "17O", "quadrupole_coupling_size_MHz": 1.89, "highest_NQR_line_MHz": 0.555}, "O3": {"Vzz_1e21_V_per_m2": 6.05, "asymmetry": 0.49, "isotope": "17O", "quadrupole_coupling_size_MHz": 3.75, "highest_NQR_line_MHz": 1.08}}}, "ground_state": {"method": "r²SCAN+U", "program": "dft", "energy_above_hull_meV_per_atom": 34, "magnetic_order": "ferromagnetic"}, "notes_on_the_results": {"notes": ["By Löwdin's projections, In's p orbital along the axis of Vzz holds 0.40 electrons, and the two across it 0.41 each on average. These counts move charge from anions to cations, so they compare only between sites with like neighbours, and to about 0.03 electron. In our tests an imbalance of under 0.2 electron followed the gradient poorly.", "The remaining notes are on the crystal's structure and ground state.", "The electrons with a U may settle in several states, and this is the lowest that a search found in this cell."]}, "run_times": {"this_property": ["r²SCAN+U single point with electric field gradients (20 atoms, 160 k-points, spin-polarised): 32 s on 16 vCPUs (AMD EPYC).", "r²SCAN+U single point (20 atoms, 160 k-points, spin-polarised): 46 s on 16 vCPUs (AMD EPYC).", "Together these used 21 vCPU-minutes."]}}